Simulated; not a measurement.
{"series": "N atoms in place of O in amorphous In–Ga–Zn oxides with Ga:Zn = 1:1", "what_changes": "In's share of the cations, and the rate of cooling where the members' names differ in it", "about": "These values are gathered from the members' own records, and the series may have further members that aren't given here. A pair of members is compared in the methods that have both. The methods disagree on it if two put it in opposite orders, each by more than any stated margin, and it's otherwise too close to tell if one is within that margin. Signs are counted likewise. A percentage is null where the mean size is within the margin. Agreement between methods doesn't show that they're right.", "quantities": [{"quantity": "the mean over sites of the level (+1/−1) from the conduction edge, in eV", "methods_and_checks": ["Plane-wave PAW DFT in our DFT code, in periodic amorphous cells of about 72 metal atoms that a learned potential quenched and r²SCAN relaxed. r²SCAN found the structures, and the hybrids are single points there. DD-PBE0 has 1/ε∞ of exact exchange, and HISS is a double range-separated hybrid. Each site is an O that was chosen at random, apart from its cell's others. \"HSE06, relaxed\" is no single point, but has each structure converged again in HSE06. At each charge DFT relaxed starting structures about the site. Where a first round of those gave a form of the wanted sort, with an even number of electrons, a learned potential proposed more. The lowest form of that sort was taken, which needn't be the lowest in the cell. Where hops were searched, it then settled, step by step, into any lower minimum that it reaches with its charge kept, either over less than 0.2 eV or, if that minimum is no hop away, by a way no higher than its lowest hop. The film wasn't annealed about it. At −1 it's the ion N³⁻ at the chosen O's site, or within 2.5 Å of it. At 0 that N has one hole, and at +1 it's bonded to a neighbouring O, wherever the two then lie. A lone N with two holes, or one that is bonded to several O, wasn't searched. A single hole counts as trapped if two atoms have at least 0.45 of its spin in r²SCAN, by Hirshfeld's moments. r²SCAN tends to spread a hole, and to distort the film too little about it. It may find none where a hybrid would, and the hybrids' single points may bind one too weakly. That, or a missed form, would make the correlation energy U too low. A formation energy has the Fermi level at the same method's conduction edge, counts N from ½N₂ and O from ½O₂ at rest, and has Kumagai and Oba's correction for a charge's images. A level (q/q′) is the Fermi level at which those charges' lowest forms tie. Unless they say otherwise, levels are counted from the same method's conduction edge in the perfect cell, with its atoms at rest, so a positive one is in the band. The valence edge is that cell's highest filled level, and a level under it means that the holes would rather be in the band. Two charges' forms may lie at different places, and what is calculated from both then includes the energy of that move. A site that has no such form, as one that traps nothing, has no value. Two sites that lead to one form count once. The methods share their sites, so they can agree on a difference that is only the sites' scatter. At 30 sites of ten such defects in three compositions, r²SCAN's search was repeated with up to twice the starts and other random shakes. Of their 55 forms, 51 kept their energy within 0.05 eV. The other four differed by 0.3 to 0.5 eV (20 to 35% of r²SCAN's mean gap), two each way, so a search can miss a lower form. In cells four times as large, relaxed again in r²SCAN at the lower cutoff and with no new search, 55 formation energies moved by 0.13 eV, and 39 levels by 0.12 (root mean squares; both about 9% of that gap). Those of charged added O, of two holes and of two trapped electrons moved by up to 0.5. At the same structures, 16 r²SCAN levels differed in VASP by 0.04 eV, and 47 formation energies by 0.08 (root mean squares; 3 and 6% of that gap). From each method's conduction edge, 27 two-electron levels of added O, and of N, F or Cl in an O's place, lay on average 0.60 eV higher in r²SCAN than in the RPA with G₀W₀'s edge, and 0.42 higher in HSE06 (20 and 14% of G₀W₀'s gap). DD-PBE0's and HISS's differed from the RPA's by 2 and 4% of it (root mean squares). No energy or level of this defect in an amorphous film was compared with a measurement, so those and their trends with composition are unchecked. In crystals, the enthalpies of making Zn₃N₂, GaN and InN from their metals' oxides and N₂, with O₂ given off, were compared with measured ones, at 298 K and with r²SCAN's harmonic modes. HSE06's were 8% too low (0.39 eV for each N; a root mean square), which misses our bar of 0.2 eV, DD-PBE0's 8%, r²SCAN's 6% and HISS's 3%. HSE06's changes between metals were off by 22% of the measured changes, within our bar of 50%. In crystalline ZnO, the (0/−1) level's depth under the conduction edge was compared with a measured optical threshold. HSE06's was 45% too shallow (0.95 eV), which misses our bar of 0.3 eV, r²SCAN's 72%, DD-PBE0's 30% and HISS's 27%, though a threshold can overstate a level's depth. There HSE06 puts most of the neutral form's hole on N, as is observed. The level's change between oxides is unchecked. HSE06's gap of amorphous InGaZnO₄ is 21% under measured ones, and DD-PBE0's and HISS's are 8 to 9% over."], "members": [{"member": "In:Ga:Zn = 0:1:1, cooled at 10 K/ps", "note": "Over 16 of 16 sites, with a standard error of about 0.08.", "r²SCAN": -1.16, "HSE06": -1.41, "DD-PBE0": -1.96, "HISS": -1.84, "HSE06, relaxed": -1.42}, {"member": "In:Ga:Zn = 1:1:1, cooled at 10 K/ps", "note": "Over 31 of 32 sites, with a standard error of about 0.04.", "r²SCAN": -0.74, "HSE06": -0.93, "DD-PBE0": -1.34, "HISS": -1.34, "HSE06, relaxed": -0.96}, {"member": "In:Ga:Zn = 2:1:1, cooled at 10 K/ps", "note": "Over 15 of 16 sites, with a standard error of about 0.06.", "r²SCAN": -0.59, "HSE06": -0.75, "DD-PBE0": -1.12, "HISS": -1.15, "HSE06, relaxed": -0.78}, {"member": "In:Ga:Zn = 3:1:1, cooled at 10 K/ps", "note": "Over 15 of 16 sites, with a standard error of about 0.08.", "r²SCAN": -0.35, "HSE06": -0.49, "DD-PBE0": -0.84, "HISS": -0.9, "HSE06, relaxed": -0.53}, {"member": "In:Ga:Zn = 4:1:1, cooled at 10 K/ps", "note": "Over 12 of 14 sites, with a standard error of about 0.07.", "r²SCAN": -0.35, "HSE06": -0.48, "DD-PBE0": -0.81, "HISS": -0.86, "HSE06, relaxed": -0.52}, {"member": "In:Ga:Zn = 10:1:1, cooled at 30 K/ps", "note": "Over 14 of 14 sites, with a standard error of about 0.08.", "r²SCAN": -0.27, "HSE06": -0.4, "DD-PBE0": -0.7, "HISS": -0.82}], "agreement": {"margin": 0.12, "all methods": {"on_each_member's_sign": {"agree": 6, "disagree": 0}, "on_each_pair's_order": {"agree": 12, "disagree": 0, "too_close_to_tell": 3}}, "HSE06 against r²SCAN": {"on_each_member's_sign": {"agree": 6, "disagree": 0}, "on_each_pair's_order": {"agree": 12, "disagree": 0, "too_close_to_tell": 3}, "mean_difference": -0.167, "mean_absolute_difference_as_percent_of_the_mean_size": 28.9, "mean_absolute_difference_in_changes_between_members_as_percent_of_their_mean_size": 13.7}, "DD-PBE0 against r²SCAN": {"on_each_member's_sign": {"agree": 6, "disagree": 0}, "on_each_pair's_order": {"agree": 12, "disagree": 0, "too_close_to_tell": 3}, "mean_difference": -0.552, "mean_absolute_difference_as_percent_of_the_mean_size": 95.7, "mean_absolute_difference_in_changes_between_members_as_percent_of_their_mean_size": 39.4}, "HISS against r²SCAN": {"on_each_member's_sign": {"agree": 6, "disagree": 0}, "on_each_pair's_order": {"agree": 12, "disagree": 0, "too_close_to_tell": 3}, "mean_difference": -0.575, "mean_absolute_difference_as_percent_of_the_mean_size": 99.7, "mean_absolute_difference_in_changes_between_members_as_percent_of_their_mean_size": 17.2}, "HSE06, relaxed against r²SCAN": {"on_each_member's_sign": {"agree": 5, "disagree": 0}, "on_each_pair's_order": {"agree": 9, "disagree": 0, "too_close_to_tell": 1}, "mean_difference": -0.204, "mean_absolute_difference_as_percent_of_the_mean_size": 32.0, "mean_absolute_difference_in_changes_between_members_as_percent_of_their_mean_size": 10.9}}}, {"quantity": "the mean over sites of the level (+1/0) from the conduction edge, in eV", "methods_and_checks": ["Plane-wave PAW DFT in our DFT code, in periodic amorphous cells of about 72 metal atoms that a learned potential quenched and r²SCAN relaxed. r²SCAN found the structures, and the hybrids are single points there. DD-PBE0 has 1/ε∞ of exact exchange, and HISS is a double range-separated hybrid. Each site is an O that was chosen at random, apart from its cell's others. \"HSE06, relaxed\" is no single point, but has each structure converged again in HSE06. At each charge DFT relaxed starting structures about the site. Where a first round of those gave a form of the wanted sort, with an even number of electrons, a learned potential proposed more. The lowest form of that sort was taken, which needn't be the lowest in the cell. Where hops were searched, it then settled, step by step, into any lower minimum that it reaches with its charge kept, either over less than 0.2 eV or, if that minimum is no hop away, by a way no higher than its lowest hop. The film wasn't annealed about it. At −1 it's the ion N³⁻ at the chosen O's site, or within 2.5 Å of it. At 0 that N has one hole, and at +1 it's bonded to a neighbouring O, wherever the two then lie. A lone N with two holes, or one that is bonded to several O, wasn't searched. A single hole counts as trapped if two atoms have at least 0.45 of its spin in r²SCAN, by Hirshfeld's moments. r²SCAN tends to spread a hole, and to distort the film too little about it. It may find none where a hybrid would, and the hybrids' single points may bind one too weakly. That, or a missed form, would make the correlation energy U too low. A formation energy has the Fermi level at the same method's conduction edge, counts N from ½N₂ and O from ½O₂ at rest, and has Kumagai and Oba's correction for a charge's images. A level (q/q′) is the Fermi level at which those charges' lowest forms tie. Unless they say otherwise, levels are counted from the same method's conduction edge in the perfect cell, with its atoms at rest, so a positive one is in the band. The valence edge is that cell's highest filled level, and a level under it means that the holes would rather be in the band. Two charges' forms may lie at different places, and what is calculated from both then includes the energy of that move. A site that has no such form, as one that traps nothing, has no value. Two sites that lead to one form count once. The methods share their sites, so they can agree on a difference that is only the sites' scatter. At 30 sites of ten such defects in three compositions, r²SCAN's search was repeated with up to twice the starts and other random shakes. Of their 55 forms, 51 kept their energy within 0.05 eV. The other four differed by 0.3 to 0.5 eV (20 to 35% of r²SCAN's mean gap), two each way, so a search can miss a lower form. In cells four times as large, relaxed again in r²SCAN at the lower cutoff and with no new search, 55 formation energies moved by 0.13 eV, and 39 levels by 0.12 (root mean squares; both about 9% of that gap). Those of charged added O, of two holes and of two trapped electrons moved by up to 0.5. At the same structures, 16 r²SCAN levels differed in VASP by 0.04 eV, and 47 formation energies by 0.08 (root mean squares; 3 and 6% of that gap). From each method's conduction edge, 27 two-electron levels of added O, and of N, F or Cl in an O's place, lay on average 0.60 eV higher in r²SCAN than in the RPA with G₀W₀'s edge, and 0.42 higher in HSE06 (20 and 14% of G₀W₀'s gap). DD-PBE0's and HISS's differed from the RPA's by 2 and 4% of it (root mean squares). No energy or level of this defect in an amorphous film was compared with a measurement, so those and their trends with composition are unchecked. In crystals, the enthalpies of making Zn₃N₂, GaN and InN from their metals' oxides and N₂, with O₂ given off, were compared with measured ones, at 298 K and with r²SCAN's harmonic modes. HSE06's were 8% too low (0.39 eV for each N; a root mean square), which misses our bar of 0.2 eV, DD-PBE0's 8%, r²SCAN's 6% and HISS's 3%. HSE06's changes between metals were off by 22% of the measured changes, within our bar of 50%. In crystalline ZnO, the (0/−1) level's depth under the conduction edge was compared with a measured optical threshold. HSE06's was 45% too shallow (0.95 eV), which misses our bar of 0.3 eV, r²SCAN's 72%, DD-PBE0's 30% and HISS's 27%, though a threshold can overstate a level's depth. There HSE06 puts most of the neutral form's hole on N, as is observed. The level's change between oxides is unchecked. HSE06's gap of amorphous InGaZnO₄ is 21% under measured ones, and DD-PBE0's and HISS's are 8 to 9% over."], "members": [{"member": "In:Ga:Zn = 0:1:1, cooled at 10 K/ps", "note": "Over 16 of 16 sites, with a standard error of about 0.11.", "r²SCAN": -1.48, "HSE06": -1.59, "DD-PBE0": -2.18, "HISS": -2.16, "HSE06, relaxed": -1.6}, {"member": "In:Ga:Zn = 1:1:1, cooled at 10 K/ps", "note": "Over 31 of 32 sites, with a standard error of about 0.07.", "r²SCAN": -0.95, "HSE06": -1.0, "DD-PBE0": -1.43, "HISS": -1.54, "HSE06, relaxed": -1.03}, {"member": "In:Ga:Zn = 2:1:1, cooled at 10 K/ps", "note": "Over 15 of 16 sites, with a standard error of about 0.11.", "r²SCAN": -0.71, "HSE06": -0.7, "DD-PBE0": -1.09, "HISS": -1.23, "HSE06, relaxed": -0.74}, {"member": "In:Ga:Zn = 3:1:1, cooled at 10 K/ps", "note": "Over 14 of 16 sites, with a standard error of about 0.08.", "r²SCAN": -0.4, "HSE06": -0.4, "DD-PBE0": -0.76, "HISS": -0.94, "HSE06, relaxed": -0.43}, {"member": "In:Ga:Zn = 4:1:1, cooled at 10 K/ps", "note": "Over 14 of 14 sites, with a standard error of about 0.11.", "r²SCAN": -0.49, "HSE06": -0.49, "DD-PBE0": -0.83, "HISS": -1.01}, {"member": "In:Ga:Zn = 10:1:1, cooled at 30 K/ps", "note": "Over 14 of 14 sites, with a standard error of about 0.09.", "r²SCAN": -0.42, "HSE06": -0.41, "DD-PBE0": -0.72, "HISS": -0.97}], "agreement": {"margin": 0.15, "all methods": {"on_each_member's_sign": {"agree": 6, "disagree": 0}, "on_each_pair's_order": {"agree": 12, "disagree": 0, "too_close_to_tell": 3}}, "HSE06 against r²SCAN": {"on_each_member's_sign": {"agree": 6, "disagree": 0}, "on_each_pair's_order": {"agree": 12, "disagree": 0, "too_close_to_tell": 3}, "mean_difference": -0.0233, "mean_absolute_difference_as_percent_of_the_mean_size": 4.0, "mean_absolute_difference_in_changes_between_members_as_percent_of_their_mean_size": 10.8}, "DD-PBE0 against r²SCAN": {"on_each_member's_sign": {"agree": 6, "disagree": 0}, "on_each_pair's_order": {"agree": 12, "disagree": 0, "too_close_to_tell": 3}, "mean_difference": -0.427, "mean_absolute_difference_as_percent_of_the_mean_size": 57.5, "mean_absolute_difference_in_changes_between_members_as_percent_of_their_mean_size": 33.8}, "HISS against r²SCAN": {"on_each_member's_sign": {"agree": 6, "disagree": 0}, "on_each_pair's_order": {"agree": 12, "disagree": 0, "too_close_to_tell": 3}, "mean_difference": -0.567, "mean_absolute_difference_as_percent_of_the_mean_size": 76.4, "mean_absolute_difference_in_changes_between_members_as_percent_of_their_mean_size": 14.1}, "HSE06, relaxed against r²SCAN": {"on_each_member's_sign": {"agree": 4, "disagree": 0}, "on_each_pair's_order": {"agree": 6, "disagree": 0}, "mean_difference": -0.065, "mean_absolute_difference_as_percent_of_the_mean_size": 7.3, "mean_absolute_difference_in_changes_between_members_as_percent_of_their_mean_size": 9.2}}}, {"quantity": "the mean over sites of the level (0/−1) from the conduction edge, in eV", "methods_and_checks": ["Plane-wave PAW DFT in our DFT code, in periodic amorphous cells of about 72 metal atoms that a learned potential quenched and r²SCAN relaxed. r²SCAN found the structures, and the hybrids are single points there. DD-PBE0 has 1/ε∞ of exact exchange, and HISS is a double range-separated hybrid. Each site is an O that was chosen at random, apart from its cell's others. \"HSE06, relaxed\" is no single point, but has each structure converged again in HSE06. At each charge DFT relaxed starting structures about the site. Where a first round of those gave a form of the wanted sort, with an even number of electrons, a learned potential proposed more. The lowest form of that sort was taken, which needn't be the lowest in the cell. Where hops were searched, it then settled, step by step, into any lower minimum that it reaches with its charge kept, either over less than 0.2 eV or, if that minimum is no hop away, by a way no higher than its lowest hop. The film wasn't annealed about it. At −1 it's the ion N³⁻ at the chosen O's site, or within 2.5 Å of it. At 0 that N has one hole, and at +1 it's bonded to a neighbouring O, wherever the two then lie. A lone N with two holes, or one that is bonded to several O, wasn't searched. A single hole counts as trapped if two atoms have at least 0.45 of its spin in r²SCAN, by Hirshfeld's moments. r²SCAN tends to spread a hole, and to distort the film too little about it. It may find none where a hybrid would, and the hybrids' single points may bind one too weakly. That, or a missed form, would make the correlation energy U too low. A formation energy has the Fermi level at the same method's conduction edge, counts N from ½N₂ and O from ½O₂ at rest, and has Kumagai and Oba's correction for a charge's images. A level (q/q′) is the Fermi level at which those charges' lowest forms tie. Unless they say otherwise, levels are counted from the same method's conduction edge in the perfect cell, with its atoms at rest, so a positive one is in the band. The valence edge is that cell's highest filled level, and a level under it means that the holes would rather be in the band. Two charges' forms may lie at different places, and what is calculated from both then includes the energy of that move. A site that has no such form, as one that traps nothing, has no value. Two sites that lead to one form count once. The methods share their sites, so they can agree on a difference that is only the sites' scatter. At 30 sites of ten such defects in three compositions, r²SCAN's search was repeated with up to twice the starts and other random shakes. Of their 55 forms, 51 kept their energy within 0.05 eV. The other four differed by 0.3 to 0.5 eV (20 to 35% of r²SCAN's mean gap), two each way, so a search can miss a lower form. In cells four times as large, relaxed again in r²SCAN at the lower cutoff and with no new search, 55 formation energies moved by 0.13 eV, and 39 levels by 0.12 (root mean squares; both about 9% of that gap). Those of charged added O, of two holes and of two trapped electrons moved by up to 0.5. At the same structures, 16 r²SCAN levels differed in VASP by 0.04 eV, and 47 formation energies by 0.08 (root mean squares; 3 and 6% of that gap). From each method's conduction edge, 27 two-electron levels of added O, and of N, F or Cl in an O's place, lay on average 0.60 eV higher in r²SCAN than in the RPA with G₀W₀'s edge, and 0.42 higher in HSE06 (20 and 14% of G₀W₀'s gap). DD-PBE0's and HISS's differed from the RPA's by 2 and 4% of it (root mean squares). No energy or level of this defect in an amorphous film was compared with a measurement, so those and their trends with composition are unchecked. In crystals, the enthalpies of making Zn₃N₂, GaN and InN from their metals' oxides and N₂, with O₂ given off, were compared with measured ones, at 298 K and with r²SCAN's harmonic modes. HSE06's were 8% too low (0.39 eV for each N; a root mean square), which misses our bar of 0.2 eV, DD-PBE0's 8%, r²SCAN's 6% and HISS's 3%. HSE06's changes between metals were off by 22% of the measured changes, within our bar of 50%. In crystalline ZnO, the (0/−1) level's depth under the conduction edge was compared with a measured optical threshold. HSE06's was 45% too shallow (0.95 eV), which misses our bar of 0.3 eV, r²SCAN's 72%, DD-PBE0's 30% and HISS's 27%, though a threshold can overstate a level's depth. There HSE06 puts most of the neutral form's hole on N, as is observed. The level's change between oxides is unchecked. HSE06's gap of amorphous InGaZnO₄ is 21% under measured ones, and DD-PBE0's and HISS's are 8 to 9% over."], "members": [{"member": "In:Ga:Zn = 0:1:1, cooled at 10 K/ps", "note": "Over 16 of 16 sites, with a standard error of about 0.07.", "r²SCAN": -0.84, "HSE06": -1.24, "DD-PBE0": -1.74, "HISS": -1.53, "HSE06, relaxed": -1.25}, {"member": "In:Ga:Zn = 1:1:1, cooled at 10 K/ps", "note": "Over 32 of 32 sites, with a standard error of about 0.06.", "r²SCAN": -0.51, "HSE06": -0.84, "DD-PBE0": -1.23, "HISS": -1.12, "HSE06, relaxed": -0.87}, {"member": "In:Ga:Zn = 2:1:1, cooled at 10 K/ps", "note": "Over 16 of 16 sites, with a standard error of about 0.09.", "r²SCAN": -0.49, "HSE06": -0.82, "DD-PBE0": -1.18, "HISS": -1.11, "HSE06, relaxed": -0.85}, {"member": "In:Ga:Zn = 3:1:1, cooled at 10 K/ps", "note": "Over 15 of 16 sites, with a standard error of about 0.10.", "r²SCAN": -0.18, "HSE06": -0.47, "DD-PBE0": -0.8, "HISS": -0.73, "HSE06, relaxed": -0.51}, {"member": "In:Ga:Zn = 4:1:1, cooled at 10 K/ps", "note": "Over 12 of 14 sites, with a standard error of about 0.11.", "r²SCAN": -0.16, "HSE06": -0.41, "DD-PBE0": -0.73, "HISS": -0.64, "HSE06, relaxed": -0.45}, {"member": "In:Ga:Zn = 10:1:1, cooled at 30 K/ps", "note": "Over 14 of 14 sites, with a standard error of about 0.12.", "r²SCAN": -0.12, "HSE06": -0.39, "DD-PBE0": -0.68, "HISS": -0.67}], "agreement": {"margin": 0.18, "all methods": {"on_each_member's_sign": {"agree": 3, "disagree": 0, "too_close_to_tell": 3}, "on_each_pair's_order": {"agree": 11, "disagree": 0, "too_close_to_tell": 4}}, "HSE06 against r²SCAN": {"on_each_member's_sign": {"agree": 3, "disagree": 0, "too_close_to_tell": 3}, "on_each_pair's_order": {"agree": 11, "disagree": 0, "too_close_to_tell": 4}, "mean_difference": -0.312, "mean_absolute_difference_as_percent_of_the_mean_size": 81.3, "mean_absolute_difference_in_changes_between_members_as_percent_of_their_mean_size": 19.6}, "DD-PBE0 against r²SCAN": {"on_each_member's_sign": {"agree": 3, "disagree": 0, "too_close_to_tell": 3}, "on_each_pair's_order": {"agree": 11, "disagree": 0, "too_close_to_tell": 4}, "mean_difference": -0.677, "mean_absolute_difference_as_percent_of_the_mean_size": 176.5, "mean_absolute_difference_in_changes_between_members_as_percent_of_their_mean_size": 44.8}, "HISS against r²SCAN": {"on_each_member's_sign": {"agree": 3, "disagree": 0, "too_close_to_tell": 3}, "on_each_pair's_order": {"agree": 11, "disagree": 0, "too_close_to_tell": 4}, "mean_difference": -0.583, "mean_absolute_difference_as_percent_of_the_mean_size": 152.2, "mean_absolute_difference_in_changes_between_members_as_percent_of_their_mean_size": 26.6}, "HSE06, relaxed against r²SCAN": {"on_each_member's_sign": {"agree": 3, "disagree": 0, "too_close_to_tell": 2}, "on_each_pair's_order": {"agree": 8, "disagree": 0, "too_close_to_tell": 2}, "mean_difference": -0.35, "mean_absolute_difference_as_percent_of_the_mean_size": 80.3, "mean_absolute_difference_in_changes_between_members_as_percent_of_their_mean_size": 16.0}}}, {"quantity": "the mean over sites of the level (+1/−1) over the valence edge, in eV", "methods_and_checks": ["Plane-wave PAW DFT in our DFT code, in periodic amorphous cells of about 72 metal atoms that a learned potential quenched and r²SCAN relaxed. r²SCAN found the structures, and the hybrids are single points there. DD-PBE0 has 1/ε∞ of exact exchange, and HISS is a double range-separated hybrid. Each site is an O that was chosen at random, apart from its cell's others. \"HSE06, relaxed\" is no single point, but has each structure converged again in HSE06. At each charge DFT relaxed starting structures about the site. Where a first round of those gave a form of the wanted sort, with an even number of electrons, a learned potential proposed more. The lowest form of that sort was taken, which needn't be the lowest in the cell. Where hops were searched, it then settled, step by step, into any lower minimum that it reaches with its charge kept, either over less than 0.2 eV or, if that minimum is no hop away, by a way no higher than its lowest hop. The film wasn't annealed about it. At −1 it's the ion N³⁻ at the chosen O's site, or within 2.5 Å of it. At 0 that N has one hole, and at +1 it's bonded to a neighbouring O, wherever the two then lie. A lone N with two holes, or one that is bonded to several O, wasn't searched. A single hole counts as trapped if two atoms have at least 0.45 of its spin in r²SCAN, by Hirshfeld's moments. r²SCAN tends to spread a hole, and to distort the film too little about it. It may find none where a hybrid would, and the hybrids' single points may bind one too weakly. That, or a missed form, would make the correlation energy U too low. A formation energy has the Fermi level at the same method's conduction edge, counts N from ½N₂ and O from ½O₂ at rest, and has Kumagai and Oba's correction for a charge's images. A level (q/q′) is the Fermi level at which those charges' lowest forms tie. Unless they say otherwise, levels are counted from the same method's conduction edge in the perfect cell, with its atoms at rest, so a positive one is in the band. The valence edge is that cell's highest filled level, and a level under it means that the holes would rather be in the band. Two charges' forms may lie at different places, and what is calculated from both then includes the energy of that move. A site that has no such form, as one that traps nothing, has no value. Two sites that lead to one form count once. The methods share their sites, so they can agree on a difference that is only the sites' scatter. At 30 sites of ten such defects in three compositions, r²SCAN's search was repeated with up to twice the starts and other random shakes. Of their 55 forms, 51 kept their energy within 0.05 eV. The other four differed by 0.3 to 0.5 eV (20 to 35% of r²SCAN's mean gap), two each way, so a search can miss a lower form. In cells four times as large, relaxed again in r²SCAN at the lower cutoff and with no new search, 55 formation energies moved by 0.13 eV, and 39 levels by 0.12 (root mean squares; both about 9% of that gap). Those of charged added O, of two holes and of two trapped electrons moved by up to 0.5. At the same structures, 16 r²SCAN levels differed in VASP by 0.04 eV, and 47 formation energies by 0.08 (root mean squares; 3 and 6% of that gap). From each method's conduction edge, 27 two-electron levels of added O, and of N, F or Cl in an O's place, lay on average 0.60 eV higher in r²SCAN than in the RPA with G₀W₀'s edge, and 0.42 higher in HSE06 (20 and 14% of G₀W₀'s gap). DD-PBE0's and HISS's differed from the RPA's by 2 and 4% of it (root mean squares). No energy or level of this defect in an amorphous film was compared with a measurement, so those and their trends with composition are unchecked. In crystals, the enthalpies of making Zn₃N₂, GaN and InN from their metals' oxides and N₂, with O₂ given off, were compared with measured ones, at 298 K and with r²SCAN's harmonic modes. HSE06's were 8% too low (0.39 eV for each N; a root mean square), which misses our bar of 0.2 eV, DD-PBE0's 8%, r²SCAN's 6% and HISS's 3%. HSE06's changes between metals were off by 22% of the measured changes, within our bar of 50%. In crystalline ZnO, the (0/−1) level's depth under the conduction edge was compared with a measured optical threshold. HSE06's was 45% too shallow (0.95 eV), which misses our bar of 0.3 eV, r²SCAN's 72%, DD-PBE0's 30% and HISS's 27%, though a threshold can overstate a level's depth. There HSE06 puts most of the neutral form's hole on N, as is observed. The level's change between oxides is unchecked. HSE06's gap of amorphous InGaZnO₄ is 21% under measured ones, and DD-PBE0's and HISS's are 8 to 9% over."], "members": [{"member": "In:Ga:Zn = 0:1:1, cooled at 10 K/ps", "note": "Over 16 of 16 sites, with a standard error of about 0.07.", "r²SCAN": 0.55, "HSE06": 1.52, "DD-PBE0": 2.25, "HISS": 2.02, "HSE06, relaxed": 1.54}, {"member": "In:Ga:Zn = 1:1:1, cooled at 10 K/ps", "note": "Over 31 of 32 sites, with a standard error of about 0.04.", "r²SCAN": 0.63, "HSE06": 1.56, "DD-PBE0": 2.09, "HISS": 2.05, "HSE06, relaxed": 1.58}, {"member": "In:Ga:Zn = 2:1:1, cooled at 10 K/ps", "note": "Over 15 of 16 sites, with a standard error of about 0.07.", "r²SCAN": 0.66, "HSE06": 1.58, "DD-PBE0": 2.06, "HISS": 2.1, "HSE06, relaxed": 1.61}, {"member": "In:Ga:Zn = 3:1:1, cooled at 10 K/ps", "note": "Over 15 of 16 sites, with a standard error of about 0.07.", "r²SCAN": 0.82, "HSE06": 1.73, "DD-PBE0": 2.18, "HISS": 2.23, "HSE06, relaxed": 1.77}, {"member": "In:Ga:Zn = 4:1:1, cooled at 10 K/ps", "note": "Over 12 of 14 sites, with a standard error of about 0.08.", "r²SCAN": 0.84, "HSE06": 1.74, "DD-PBE0": 2.17, "HISS": 2.26, "HSE06, relaxed": 1.78}, {"member": "In:Ga:Zn = 10:1:1, cooled at 30 K/ps", "note": "Over 14 of 14 sites, with a standard error of about 0.08.", "r²SCAN": 0.77, "HSE06": 1.66, "DD-PBE0": 2.04, "HISS": 2.14}], "agreement": {"margin": 0.11, "all methods": {"on_each_member's_sign": {"agree": 6, "disagree": 0}, "on_each_pair's_order": {"agree": 1, "disagree": 1, "too_close_to_tell": 13}}, "HSE06 against r²SCAN": {"on_each_member's_sign": {"agree": 6, "disagree": 0}, "on_each_pair's_order": {"agree": 7, "disagree": 0, "too_close_to_tell": 8}, "mean_difference": 0.92, "mean_absolute_difference_as_percent_of_the_mean_size": 129.3, "mean_absolute_difference_in_changes_between_members_as_percent_of_their_mean_size": 23.5}, "DD-PBE0 against r²SCAN": {"on_each_member's_sign": {"agree": 6, "disagree": 0}, "on_each_pair's_order": {"agree": 1, "disagree": 1, "too_close_to_tell": 13}, "mean_difference": 1.42, "mean_absolute_difference_as_percent_of_the_mean_size": 199.5, "mean_absolute_difference_in_changes_between_members_as_percent_of_their_mean_size": 121.1}, "HISS against r²SCAN": {"on_each_member's_sign": {"agree": 6, "disagree": 0}, "on_each_pair's_order": {"agree": 7, "disagree": 0, "too_close_to_tell": 8}, "mean_difference": 1.42, "mean_absolute_difference_as_percent_of_the_mean_size": 199.8, "mean_absolute_difference_in_changes_between_members_as_percent_of_their_mean_size": 27.7}, "HSE06, relaxed against r²SCAN": {"on_each_member's_sign": {"agree": 5, "disagree": 0}, "on_each_pair's_order": {"agree": 6, "disagree": 0, "too_close_to_tell": 4}, "mean_difference": 0.956, "mean_absolute_difference_as_percent_of_the_mean_size": 136.6, "mean_absolute_difference_in_changes_between_members_as_percent_of_their_mean_size": 13.0}}}, {"quantity": "the mean over sites of the level (+1/0) over the valence edge, in eV", "methods_and_checks": ["Plane-wave PAW DFT in our DFT code, in periodic amorphous cells of about 72 metal atoms that a learned potential quenched and r²SCAN relaxed. r²SCAN found the structures, and the hybrids are single points there. DD-PBE0 has 1/ε∞ of exact exchange, and HISS is a double range-separated hybrid. Each site is an O that was chosen at random, apart from its cell's others. \"HSE06, relaxed\" is no single point, but has each structure converged again in HSE06. At each charge DFT relaxed starting structures about the site. Where a first round of those gave a form of the wanted sort, with an even number of electrons, a learned potential proposed more. The lowest form of that sort was taken, which needn't be the lowest in the cell. Where hops were searched, it then settled, step by step, into any lower minimum that it reaches with its charge kept, either over less than 0.2 eV or, if that minimum is no hop away, by a way no higher than its lowest hop. The film wasn't annealed about it. At −1 it's the ion N³⁻ at the chosen O's site, or within 2.5 Å of it. At 0 that N has one hole, and at +1 it's bonded to a neighbouring O, wherever the two then lie. A lone N with two holes, or one that is bonded to several O, wasn't searched. A single hole counts as trapped if two atoms have at least 0.45 of its spin in r²SCAN, by Hirshfeld's moments. r²SCAN tends to spread a hole, and to distort the film too little about it. It may find none where a hybrid would, and the hybrids' single points may bind one too weakly. That, or a missed form, would make the correlation energy U too low. A formation energy has the Fermi level at the same method's conduction edge, counts N from ½N₂ and O from ½O₂ at rest, and has Kumagai and Oba's correction for a charge's images. A level (q/q′) is the Fermi level at which those charges' lowest forms tie. Unless they say otherwise, levels are counted from the same method's conduction edge in the perfect cell, with its atoms at rest, so a positive one is in the band. The valence edge is that cell's highest filled level, and a level under it means that the holes would rather be in the band. Two charges' forms may lie at different places, and what is calculated from both then includes the energy of that move. A site that has no such form, as one that traps nothing, has no value. Two sites that lead to one form count once. The methods share their sites, so they can agree on a difference that is only the sites' scatter. At 30 sites of ten such defects in three compositions, r²SCAN's search was repeated with up to twice the starts and other random shakes. Of their 55 forms, 51 kept their energy within 0.05 eV. The other four differed by 0.3 to 0.5 eV (20 to 35% of r²SCAN's mean gap), two each way, so a search can miss a lower form. In cells four times as large, relaxed again in r²SCAN at the lower cutoff and with no new search, 55 formation energies moved by 0.13 eV, and 39 levels by 0.12 (root mean squares; both about 9% of that gap). Those of charged added O, of two holes and of two trapped electrons moved by up to 0.5. At the same structures, 16 r²SCAN levels differed in VASP by 0.04 eV, and 47 formation energies by 0.08 (root mean squares; 3 and 6% of that gap). From each method's conduction edge, 27 two-electron levels of added O, and of N, F or Cl in an O's place, lay on average 0.60 eV higher in r²SCAN than in the RPA with G₀W₀'s edge, and 0.42 higher in HSE06 (20 and 14% of G₀W₀'s gap). DD-PBE0's and HISS's differed from the RPA's by 2 and 4% of it (root mean squares). No energy or level of this defect in an amorphous film was compared with a measurement, so those and their trends with composition are unchecked. In crystals, the enthalpies of making Zn₃N₂, GaN and InN from their metals' oxides and N₂, with O₂ given off, were compared with measured ones, at 298 K and with r²SCAN's harmonic modes. HSE06's were 8% too low (0.39 eV for each N; a root mean square), which misses our bar of 0.2 eV, DD-PBE0's 8%, r²SCAN's 6% and HISS's 3%. HSE06's changes between metals were off by 22% of the measured changes, within our bar of 50%. In crystalline ZnO, the (0/−1) level's depth under the conduction edge was compared with a measured optical threshold. HSE06's was 45% too shallow (0.95 eV), which misses our bar of 0.3 eV, r²SCAN's 72%, DD-PBE0's 30% and HISS's 27%, though a threshold can overstate a level's depth. There HSE06 puts most of the neutral form's hole on N, as is observed. The level's change between oxides is unchecked. HSE06's gap of amorphous InGaZnO₄ is 21% under measured ones, and DD-PBE0's and HISS's are 8 to 9% over."], "members": [{"member": "In:Ga:Zn = 0:1:1, cooled at 10 K/ps", "note": "Over 16 of 16 sites, with a standard error of about 0.09.", "r²SCAN": 0.23, "HSE06": 1.35, "DD-PBE0": 2.03, "HISS": 1.7, "HSE06, relaxed": 1.37}, {"member": "In:Ga:Zn = 1:1:1, cooled at 10 K/ps", "note": "Over 31 of 32 sites, with a standard error of about 0.08.", "r²SCAN": 0.42, "HSE06": 1.49, "DD-PBE0": 2.0, "HISS": 1.85, "HSE06, relaxed": 1.51}, {"member": "In:Ga:Zn = 2:1:1, cooled at 10 K/ps", "note": "Over 15 of 16 sites, with a standard error of about 0.11.", "r²SCAN": 0.54, "HSE06": 1.62, "DD-PBE0": 2.1, "HISS": 2.03, "HSE06, relaxed": 1.65}, {"member": "In:Ga:Zn = 3:1:1, cooled at 10 K/ps", "note": "Over 14 of 16 sites, with a standard error of about 0.07.", "r²SCAN": 0.76, "HSE06": 1.82, "DD-PBE0": 2.25, "HISS": 2.19, "HSE06, relaxed": 1.87}, {"member": "In:Ga:Zn = 4:1:1, cooled at 10 K/ps", "note": "Over 14 of 14 sites, with a standard error of about 0.12.", "r²SCAN": 0.69, "HSE06": 1.71, "DD-PBE0": 2.13, "HISS": 2.09}, {"member": "In:Ga:Zn = 10:1:1, cooled at 30 K/ps", "note": "Over 14 of 14 sites, with a standard error of about 0.08.", "r²SCAN": 0.62, "HSE06": 1.65, "DD-PBE0": 2.03, "HISS": 1.99}], "agreement": {"margin": 0.17, "all methods": {"on_each_member's_sign": {"agree": 6, "disagree": 0}, "on_each_pair's_order": {"agree": 2, "disagree": 0, "too_close_to_tell": 13}}, "HSE06 against r²SCAN": {"on_each_member's_sign": {"agree": 6, "disagree": 0}, "on_each_pair's_order": {"agree": 7, "disagree": 0, "too_close_to_tell": 8}, "mean_difference": 1.06, "mean_absolute_difference_as_percent_of_the_mean_size": 195.7, "mean_absolute_difference_in_changes_between_members_as_percent_of_their_mean_size": 18.6}, "DD-PBE0 against r²SCAN": {"on_each_member's_sign": {"agree": 6, "disagree": 0}, "on_each_pair's_order": {"agree": 2, "disagree": 0, "too_close_to_tell": 13}, "mean_difference": 1.55, "mean_absolute_difference_as_percent_of_the_mean_size": 284.7, "mean_absolute_difference_in_changes_between_members_as_percent_of_their_mean_size": 68.9}, "HISS against r²SCAN": {"on_each_member's_sign": {"agree": 6, "disagree": 0}, "on_each_pair's_order": {"agree": 6, "disagree": 0, "too_close_to_tell": 9}, "mean_difference": 1.43, "mean_absolute_difference_as_percent_of_the_mean_size": 263.5, "mean_absolute_difference_in_changes_between_members_as_percent_of_their_mean_size": 22.9}, "HSE06, relaxed against r²SCAN": {"on_each_member's_sign": {"agree": 4, "disagree": 0}, "on_each_pair's_order": {"agree": 4, "disagree": 0, "too_close_to_tell": 2}, "mean_difference": 1.11, "mean_absolute_difference_as_percent_of_the_mean_size": 228.2, "mean_absolute_difference_in_changes_between_members_as_percent_of_their_mean_size": 8.8}}}, {"quantity": "the mean over sites of the level (0/−1) over the valence edge, in eV", "methods_and_checks": ["Plane-wave PAW DFT in our DFT code, in periodic amorphous cells of about 72 metal atoms that a learned potential quenched and r²SCAN relaxed. r²SCAN found the structures, and the hybrids are single points there. DD-PBE0 has 1/ε∞ of exact exchange, and HISS is a double range-separated hybrid. Each site is an O that was chosen at random, apart from its cell's others. \"HSE06, relaxed\" is no single point, but has each structure converged again in HSE06. At each charge DFT relaxed starting structures about the site. Where a first round of those gave a form of the wanted sort, with an even number of electrons, a learned potential proposed more. The lowest form of that sort was taken, which needn't be the lowest in the cell. Where hops were searched, it then settled, step by step, into any lower minimum that it reaches with its charge kept, either over less than 0.2 eV or, if that minimum is no hop away, by a way no higher than its lowest hop. The film wasn't annealed about it. At −1 it's the ion N³⁻ at the chosen O's site, or within 2.5 Å of it. At 0 that N has one hole, and at +1 it's bonded to a neighbouring O, wherever the two then lie. A lone N with two holes, or one that is bonded to several O, wasn't searched. A single hole counts as trapped if two atoms have at least 0.45 of its spin in r²SCAN, by Hirshfeld's moments. r²SCAN tends to spread a hole, and to distort the film too little about it. It may find none where a hybrid would, and the hybrids' single points may bind one too weakly. That, or a missed form, would make the correlation energy U too low. A formation energy has the Fermi level at the same method's conduction edge, counts N from ½N₂ and O from ½O₂ at rest, and has Kumagai and Oba's correction for a charge's images. A level (q/q′) is the Fermi level at which those charges' lowest forms tie. Unless they say otherwise, levels are counted from the same method's conduction edge in the perfect cell, with its atoms at rest, so a positive one is in the band. The valence edge is that cell's highest filled level, and a level under it means that the holes would rather be in the band. Two charges' forms may lie at different places, and what is calculated from both then includes the energy of that move. A site that has no such form, as one that traps nothing, has no value. Two sites that lead to one form count once. The methods share their sites, so they can agree on a difference that is only the sites' scatter. At 30 sites of ten such defects in three compositions, r²SCAN's search was repeated with up to twice the starts and other random shakes. Of their 55 forms, 51 kept their energy within 0.05 eV. The other four differed by 0.3 to 0.5 eV (20 to 35% of r²SCAN's mean gap), two each way, so a search can miss a lower form. In cells four times as large, relaxed again in r²SCAN at the lower cutoff and with no new search, 55 formation energies moved by 0.13 eV, and 39 levels by 0.12 (root mean squares; both about 9% of that gap). Those of charged added O, of two holes and of two trapped electrons moved by up to 0.5. At the same structures, 16 r²SCAN levels differed in VASP by 0.04 eV, and 47 formation energies by 0.08 (root mean squares; 3 and 6% of that gap). From each method's conduction edge, 27 two-electron levels of added O, and of N, F or Cl in an O's place, lay on average 0.60 eV higher in r²SCAN than in the RPA with G₀W₀'s edge, and 0.42 higher in HSE06 (20 and 14% of G₀W₀'s gap). DD-PBE0's and HISS's differed from the RPA's by 2 and 4% of it (root mean squares). No energy or level of this defect in an amorphous film was compared with a measurement, so those and their trends with composition are unchecked. In crystals, the enthalpies of making Zn₃N₂, GaN and InN from their metals' oxides and N₂, with O₂ given off, were compared with measured ones, at 298 K and with r²SCAN's harmonic modes. HSE06's were 8% too low (0.39 eV for each N; a root mean square), which misses our bar of 0.2 eV, DD-PBE0's 8%, r²SCAN's 6% and HISS's 3%. HSE06's changes between metals were off by 22% of the measured changes, within our bar of 50%. In crystalline ZnO, the (0/−1) level's depth under the conduction edge was compared with a measured optical threshold. HSE06's was 45% too shallow (0.95 eV), which misses our bar of 0.3 eV, r²SCAN's 72%, DD-PBE0's 30% and HISS's 27%, though a threshold can overstate a level's depth. There HSE06 puts most of the neutral form's hole on N, as is observed. The level's change between oxides is unchecked. HSE06's gap of amorphous InGaZnO₄ is 21% under measured ones, and DD-PBE0's and HISS's are 8 to 9% over."], "members": [{"member": "In:Ga:Zn = 0:1:1, cooled at 10 K/ps", "note": "Over 16 of 16 sites, with a standard error of about 0.08.", "r²SCAN": 0.87, "HSE06": 1.7, "DD-PBE0": 2.47, "HISS": 2.34, "HSE06, relaxed": 1.72}, {"member": "In:Ga:Zn = 1:1:1, cooled at 10 K/ps", "note": "Over 32 of 32 sites, with a standard error of about 0.06.", "r²SCAN": 0.86, "HSE06": 1.65, "DD-PBE0": 2.21, "HISS": 2.28, "HSE06, relaxed": 1.67}, {"member": "In:Ga:Zn = 2:1:1, cooled at 10 K/ps", "note": "Over 16 of 16 sites, with a standard error of about 0.10.", "r²SCAN": 0.76, "HSE06": 1.5, "DD-PBE0": 2.0, "HISS": 2.14, "HSE06, relaxed": 1.54}, {"member": "In:Ga:Zn = 3:1:1, cooled at 10 K/ps", "note": "Over 15 of 16 sites, with a standard error of about 0.10.", "r²SCAN": 0.98, "HSE06": 1.75, "DD-PBE0": 2.21, "HISS": 2.39, "HSE06, relaxed": 1.79}, {"member": "In:Ga:Zn = 4:1:1, cooled at 10 K/ps", "note": "Over 12 of 14 sites, with a standard error of about 0.10.", "r²SCAN": 1.03, "HSE06": 1.81, "DD-PBE0": 2.25, "HISS": 2.49, "HSE06, relaxed": 1.84}, {"member": "In:Ga:Zn = 10:1:1, cooled at 30 K/ps", "note": "Over 14 of 14 sites, with a standard error of about 0.13.", "r²SCAN": 0.91, "HSE06": 1.67, "DD-PBE0": 2.06, "HISS": 2.29}], "agreement": {"margin": 0.19, "all methods": {"on_each_member's_sign": {"agree": 6, "disagree": 0}, "on_each_pair's_order": {"agree": 2, "disagree": 0, "too_close_to_tell": 13}}, "HSE06 against r²SCAN": {"on_each_member's_sign": {"agree": 6, "disagree": 0}, "on_each_pair's_order": {"agree": 2, "disagree": 0, "too_close_to_tell": 13}, "mean_difference": 0.778, "mean_absolute_difference_as_percent_of_the_mean_size": 86.3, "mean_absolute_difference_in_changes_between_members_as_percent_of_their_mean_size": null}, "DD-PBE0 against r²SCAN": {"on_each_member's_sign": {"agree": 6, "disagree": 0}, "on_each_pair's_order": {"agree": 2, "disagree": 0, "too_close_to_tell": 13}, "mean_difference": 1.3, "mean_absolute_difference_as_percent_of_the_mean_size": 144.0, "mean_absolute_difference_in_changes_between_members_as_percent_of_their_mean_size": null}, "HISS against r²SCAN": {"on_each_member's_sign": {"agree": 6, "disagree": 0}, "on_each_pair's_order": {"agree": 2, "disagree": 0, "too_close_to_tell": 13}, "mean_difference": 1.42, "mean_absolute_difference_as_percent_of_the_mean_size": 157.5, "mean_absolute_difference_in_changes_between_members_as_percent_of_their_mean_size": null}, "HSE06, relaxed against r²SCAN": {"on_each_member's_sign": {"agree": 5, "disagree": 0}, "on_each_pair's_order": {"agree": 2, "disagree": 0, "too_close_to_tell": 8}, "mean_difference": 0.812, "mean_absolute_difference_as_percent_of_the_mean_size": 90.2, "mean_absolute_difference_in_changes_between_members_as_percent_of_their_mean_size": null}}}, {"quantity": "the mean over sites of the correlation energy U, which is the second electron's level less the first's, in eV", "methods_and_checks": ["Plane-wave PAW DFT in our DFT code, in periodic amorphous cells of about 72 metal atoms that a learned potential quenched and r²SCAN relaxed. r²SCAN found the structures, and the hybrids are single points there. DD-PBE0 has 1/ε∞ of exact exchange, and HISS is a double range-separated hybrid. Each site is an O that was chosen at random, apart from its cell's others. \"HSE06, relaxed\" is no single point, but has each structure converged again in HSE06. At each charge DFT relaxed starting structures about the site. Where a first round of those gave a form of the wanted sort, with an even number of electrons, a learned potential proposed more. The lowest form of that sort was taken, which needn't be the lowest in the cell. Where hops were searched, it then settled, step by step, into any lower minimum that it reaches with its charge kept, either over less than 0.2 eV or, if that minimum is no hop away, by a way no higher than its lowest hop. The film wasn't annealed about it. At −1 it's the ion N³⁻ at the chosen O's site, or within 2.5 Å of it. At 0 that N has one hole, and at +1 it's bonded to a neighbouring O, wherever the two then lie. A lone N with two holes, or one that is bonded to several O, wasn't searched. A single hole counts as trapped if two atoms have at least 0.45 of its spin in r²SCAN, by Hirshfeld's moments. r²SCAN tends to spread a hole, and to distort the film too little about it. It may find none where a hybrid would, and the hybrids' single points may bind one too weakly. That, or a missed form, would make the correlation energy U too low. A formation energy has the Fermi level at the same method's conduction edge, counts N from ½N₂ and O from ½O₂ at rest, and has Kumagai and Oba's correction for a charge's images. A level (q/q′) is the Fermi level at which those charges' lowest forms tie. Unless they say otherwise, levels are counted from the same method's conduction edge in the perfect cell, with its atoms at rest, so a positive one is in the band. The valence edge is that cell's highest filled level, and a level under it means that the holes would rather be in the band. Two charges' forms may lie at different places, and what is calculated from both then includes the energy of that move. A site that has no such form, as one that traps nothing, has no value. Two sites that lead to one form count once. The methods share their sites, so they can agree on a difference that is only the sites' scatter. At 30 sites of ten such defects in three compositions, r²SCAN's search was repeated with up to twice the starts and other random shakes. Of their 55 forms, 51 kept their energy within 0.05 eV. The other four differed by 0.3 to 0.5 eV (20 to 35% of r²SCAN's mean gap), two each way, so a search can miss a lower form. In cells four times as large, relaxed again in r²SCAN at the lower cutoff and with no new search, 55 formation energies moved by 0.13 eV, and 39 levels by 0.12 (root mean squares; both about 9% of that gap). Those of charged added O, of two holes and of two trapped electrons moved by up to 0.5. At the same structures, 16 r²SCAN levels differed in VASP by 0.04 eV, and 47 formation energies by 0.08 (root mean squares; 3 and 6% of that gap). From each method's conduction edge, 27 two-electron levels of added O, and of N, F or Cl in an O's place, lay on average 0.60 eV higher in r²SCAN than in the RPA with G₀W₀'s edge, and 0.42 higher in HSE06 (20 and 14% of G₀W₀'s gap). DD-PBE0's and HISS's differed from the RPA's by 2 and 4% of it (root mean squares). No energy or level of this defect in an amorphous film was compared with a measurement, so those and their trends with composition are unchecked. In crystals, the enthalpies of making Zn₃N₂, GaN and InN from their metals' oxides and N₂, with O₂ given off, were compared with measured ones, at 298 K and with r²SCAN's harmonic modes. HSE06's were 8% too low (0.39 eV for each N; a root mean square), which misses our bar of 0.2 eV, DD-PBE0's 8%, r²SCAN's 6% and HISS's 3%. HSE06's changes between metals were off by 22% of the measured changes, within our bar of 50%. In crystalline ZnO, the (0/−1) level's depth under the conduction edge was compared with a measured optical threshold. HSE06's was 45% too shallow (0.95 eV), which misses our bar of 0.3 eV, r²SCAN's 72%, DD-PBE0's 30% and HISS's 27%, though a threshold can overstate a level's depth. There HSE06 puts most of the neutral form's hole on N, as is observed. The level's change between oxides is unchecked. HSE06's gap of amorphous InGaZnO₄ is 21% under measured ones, and DD-PBE0's and HISS's are 8 to 9% over."], "members": [{"member": "In:Ga:Zn = 0:1:1, cooled at 10 K/ps", "note": "Over 16 of 16 sites, with a standard error of about 0.10.", "r²SCAN": 0.65, "HSE06": 0.35, "DD-PBE0": 0.44, "HISS": 0.64, "HSE06, relaxed": 0.35}, {"member": "In:Ga:Zn = 1:1:1, cooled at 10 K/ps", "note": "Over 31 of 32 sites, with a standard error of about 0.10.", "r²SCAN": 0.42, "HSE06": 0.14, "DD-PBE0": 0.19, "HISS": 0.41, "HSE06, relaxed": 0.14}, {"member": "In:Ga:Zn = 2:1:1, cooled at 10 K/ps", "note": "Over 15 of 16 sites, with a standard error of about 0.16.", "r²SCAN": 0.23, "HSE06": -0.09, "DD-PBE0": -0.06, "HISS": 0.15, "HSE06, relaxed": -0.09}, {"member": "In:Ga:Zn = 3:1:1, cooled at 10 K/ps", "note": "Over 14 of 16 sites, with a standard error of about 0.11.", "r²SCAN": 0.19, "HSE06": -0.09, "DD-PBE0": -0.07, "HISS": 0.17, "HSE06, relaxed": -0.11}, {"member": "In:Ga:Zn = 4:1:1, cooled at 10 K/ps", "note": "Over 14 of 14 sites, with a standard error of about 0.16.", "r²SCAN": 0.3, "HSE06": 0.05, "DD-PBE0": 0.08, "HISS": 0.34}, {"member": "In:Ga:Zn = 10:1:1, cooled at 30 K/ps", "note": "Over 14 of 14 sites, with a standard error of about 0.15.", "r²SCAN": 0.29, "HSE06": 0.02, "DD-PBE0": 0.03, "HISS": 0.3}], "agreement": {"margin": 0.23, "all methods": {"on_each_member's_sign": {"agree": 1, "disagree": 0, "too_close_to_tell": 5}, "on_each_pair's_order": {"agree": 4, "disagree": 0, "too_close_to_tell": 11}}, "HSE06 against r²SCAN": {"on_each_member's_sign": {"agree": 1, "disagree": 0, "too_close_to_tell": 5}, "on_each_pair's_order": {"agree": 4, "disagree": 0, "too_close_to_tell": 11}, "mean_difference": -0.283, "mean_absolute_difference_as_percent_of_the_mean_size": 81.7, "mean_absolute_difference_in_changes_between_members_as_percent_of_their_mean_size": null}, "DD-PBE0 against r²SCAN": {"on_each_member's_sign": {"agree": 1, "disagree": 0, "too_close_to_tell": 5}, "on_each_pair's_order": {"agree": 4, "disagree": 0, "too_close_to_tell": 11}, "mean_difference": -0.245, "mean_absolute_difference_as_percent_of_the_mean_size": 70.7, "mean_absolute_difference_in_changes_between_members_as_percent_of_their_mean_size": null}, "HISS against r²SCAN": {"on_each_member's_sign": {"agree": 4, "disagree": 0, "too_close_to_tell": 2}, "on_each_pair's_order": {"agree": 4, "disagree": 0, "too_close_to_tell": 11}, "mean_difference": -0.0117, "mean_absolute_difference_as_percent_of_the_mean_size": 8.2, "mean_absolute_difference_in_changes_between_members_as_percent_of_their_mean_size": null}, "HSE06, relaxed against r²SCAN": {"on_each_member's_sign": {"agree": 1, "disagree": 0, "too_close_to_tell": 3}, "on_each_pair's_order": {"agree": 2, "disagree": 0, "too_close_to_tell": 4}, "mean_difference": -0.3, "mean_absolute_difference_as_percent_of_the_mean_size": 80.5, "mean_absolute_difference_in_changes_between_members_as_percent_of_their_mean_size": 7.6}}}, {"quantity": "the mean over sites of the formation energy at charge +1, in eV", "methods_and_checks": ["Plane-wave PAW DFT in our DFT code, in periodic amorphous cells of about 72 metal atoms that a learned potential quenched and r²SCAN relaxed. r²SCAN found the structures, and the hybrids are single points there. DD-PBE0 has 1/ε∞ of exact exchange, and HISS is a double range-separated hybrid. Each site is an O that was chosen at random, apart from its cell's others. \"HSE06, relaxed\" is no single point, but has each structure converged again in HSE06. At each charge DFT relaxed starting structures about the site. Where a first round of those gave a form of the wanted sort, with an even number of electrons, a learned potential proposed more. The lowest form of that sort was taken, which needn't be the lowest in the cell. Where hops were searched, it then settled, step by step, into any lower minimum that it reaches with its charge kept, either over less than 0.2 eV or, if that minimum is no hop away, by a way no higher than its lowest hop. The film wasn't annealed about it. At −1 it's the ion N³⁻ at the chosen O's site, or within 2.5 Å of it. At 0 that N has one hole, and at +1 it's bonded to a neighbouring O, wherever the two then lie. A lone N with two holes, or one that is bonded to several O, wasn't searched. A single hole counts as trapped if two atoms have at least 0.45 of its spin in r²SCAN, by Hirshfeld's moments. r²SCAN tends to spread a hole, and to distort the film too little about it. It may find none where a hybrid would, and the hybrids' single points may bind one too weakly. That, or a missed form, would make the correlation energy U too low. A formation energy has the Fermi level at the same method's conduction edge, counts N from ½N₂ and O from ½O₂ at rest, and has Kumagai and Oba's correction for a charge's images. A level (q/q′) is the Fermi level at which those charges' lowest forms tie. Unless they say otherwise, levels are counted from the same method's conduction edge in the perfect cell, with its atoms at rest, so a positive one is in the band. The valence edge is that cell's highest filled level, and a level under it means that the holes would rather be in the band. Two charges' forms may lie at different places, and what is calculated from both then includes the energy of that move. A site that has no such form, as one that traps nothing, has no value. Two sites that lead to one form count once. The methods share their sites, so they can agree on a difference that is only the sites' scatter. At 30 sites of ten such defects in three compositions, r²SCAN's search was repeated with up to twice the starts and other random shakes. Of their 55 forms, 51 kept their energy within 0.05 eV. The other four differed by 0.3 to 0.5 eV (20 to 35% of r²SCAN's mean gap), two each way, so a search can miss a lower form. In cells four times as large, relaxed again in r²SCAN at the lower cutoff and with no new search, 55 formation energies moved by 0.13 eV, and 39 levels by 0.12 (root mean squares; both about 9% of that gap). Those of charged added O, of two holes and of two trapped electrons moved by up to 0.5. At the same structures, 16 r²SCAN levels differed in VASP by 0.04 eV, and 47 formation energies by 0.08 (root mean squares; 3 and 6% of that gap). From each method's conduction edge, 27 two-electron levels of added O, and of N, F or Cl in an O's place, lay on average 0.60 eV higher in r²SCAN than in the RPA with G₀W₀'s edge, and 0.42 higher in HSE06 (20 and 14% of G₀W₀'s gap). DD-PBE0's and HISS's differed from the RPA's by 2 and 4% of it (root mean squares). No energy or level of this defect in an amorphous film was compared with a measurement, so those and their trends with composition are unchecked. In crystals, the enthalpies of making Zn₃N₂, GaN and InN from their metals' oxides and N₂, with O₂ given off, were compared with measured ones, at 298 K and with r²SCAN's harmonic modes. HSE06's were 8% too low (0.39 eV for each N; a root mean square), which misses our bar of 0.2 eV, DD-PBE0's 8%, r²SCAN's 6% and HISS's 3%. HSE06's changes between metals were off by 22% of the measured changes, within our bar of 50%. In crystalline ZnO, the (0/−1) level's depth under the conduction edge was compared with a measured optical threshold. HSE06's was 45% too shallow (0.95 eV), which misses our bar of 0.3 eV, r²SCAN's 72%, DD-PBE0's 30% and HISS's 27%, though a threshold can overstate a level's depth. There HSE06 puts most of the neutral form's hole on N, as is observed. The level's change between oxides is unchecked. HSE06's gap of amorphous InGaZnO₄ is 21% under measured ones, and DD-PBE0's and HISS's are 8 to 9% over."], "members": [{"member": "In:Ga:Zn = 0:1:1, cooled at 10 K/ps", "note": "Over 16 of 16 sites, with a standard error of about 0.10.", "r²SCAN": 5.96, "HSE06": 6.21, "DD-PBE0": 6.82, "HISS": 6.88, "HSE06, relaxed": 6.21}, {"member": "In:Ga:Zn = 1:1:1, cooled at 10 K/ps", "note": "Over 31 of 32 sites, with a standard error of about 0.08.", "r²SCAN": 5.58, "HSE06": 5.72, "DD-PBE0": 6.16, "HISS": 6.35, "HSE06, relaxed": 5.74}, {"member": "In:Ga:Zn = 2:1:1, cooled at 10 K/ps", "note": "Over 15 of 16 sites, with a standard error of about 0.11.", "r²SCAN": 5.35, "HSE06": 5.46, "DD-PBE0": 5.86, "HISS": 6.11, "HSE06, relaxed": 5.5}, {"member": "In:Ga:Zn = 3:1:1, cooled at 10 K/ps", "note": "Over 15 of 16 sites, with a standard error of about 0.13.", "r²SCAN": 5.08, "HSE06": 5.14, "DD-PBE0": 5.5, "HISS": 5.76, "HSE06, relaxed": 5.16}, {"member": "In:Ga:Zn = 4:1:1, cooled at 10 K/ps", "note": "Over 12 of 14 sites, with a standard error of about 0.12.", "r²SCAN": 5.22, "HSE06": 5.28, "DD-PBE0": 5.63, "HISS": 5.91, "HSE06, relaxed": 5.31}, {"member": "In:Ga:Zn = 10:1:1, cooled at 30 K/ps", "note": "Over 14 of 14 sites, with a standard error of about 0.12.", "r²SCAN": 5.0, "HSE06": 5.05, "DD-PBE0": 5.37, "HISS": 5.71}], "agreement": {"margin": 0.18, "all methods": {"on_each_member's_sign": {"agree": 6, "disagree": 0}, "on_each_pair's_order": {"agree": 12, "disagree": 0, "too_close_to_tell": 3}}, "HSE06 against r²SCAN": {"on_each_member's_sign": {"agree": 6, "disagree": 0}, "on_each_pair's_order": {"agree": 12, "disagree": 0, "too_close_to_tell": 3}, "mean_difference": 0.112, "mean_absolute_difference_as_percent_of_the_mean_size": 2.1, "mean_absolute_difference_in_changes_between_members_as_percent_of_their_mean_size": 20.1}, "DD-PBE0 against r²SCAN": {"on_each_member's_sign": {"agree": 6, "disagree": 0}, "on_each_pair's_order": {"agree": 12, "disagree": 0, "too_close_to_tell": 3}, "mean_difference": 0.525, "mean_absolute_difference_as_percent_of_the_mean_size": 9.8, "mean_absolute_difference_in_changes_between_members_as_percent_of_their_mean_size": 47.4}, "HISS against r²SCAN": {"on_each_member's_sign": {"agree": 6, "disagree": 0}, "on_each_pair's_order": {"agree": 12, "disagree": 0, "too_close_to_tell": 3}, "mean_difference": 0.755, "mean_absolute_difference_as_percent_of_the_mean_size": 14.1, "mean_absolute_difference_in_changes_between_members_as_percent_of_their_mean_size": 23.2}, "HSE06, relaxed against r²SCAN": {"on_each_member's_sign": {"agree": 5, "disagree": 0}, "on_each_pair's_order": {"agree": 8, "disagree": 0, "too_close_to_tell": 2}, "mean_difference": 0.146, "mean_absolute_difference_as_percent_of_the_mean_size": 2.7, "mean_absolute_difference_in_changes_between_members_as_percent_of_their_mean_size": 19.3}}}, {"quantity": "the mean over sites of the formation energy at charge 0, in eV", "methods_and_checks": ["Plane-wave PAW DFT in our DFT code, in periodic amorphous cells of about 72 metal atoms that a learned potential quenched and r²SCAN relaxed. r²SCAN found the structures, and the hybrids are single points there. DD-PBE0 has 1/ε∞ of exact exchange, and HISS is a double range-separated hybrid. Each site is an O that was chosen at random, apart from its cell's others. \"HSE06, relaxed\" is no single point, but has each structure converged again in HSE06. At each charge DFT relaxed starting structures about the site. Where a first round of those gave a form of the wanted sort, with an even number of electrons, a learned potential proposed more. The lowest form of that sort was taken, which needn't be the lowest in the cell. Where hops were searched, it then settled, step by step, into any lower minimum that it reaches with its charge kept, either over less than 0.2 eV or, if that minimum is no hop away, by a way no higher than its lowest hop. The film wasn't annealed about it. At −1 it's the ion N³⁻ at the chosen O's site, or within 2.5 Å of it. At 0 that N has one hole, and at +1 it's bonded to a neighbouring O, wherever the two then lie. A lone N with two holes, or one that is bonded to several O, wasn't searched. A single hole counts as trapped if two atoms have at least 0.45 of its spin in r²SCAN, by Hirshfeld's moments. r²SCAN tends to spread a hole, and to distort the film too little about it. It may find none where a hybrid would, and the hybrids' single points may bind one too weakly. That, or a missed form, would make the correlation energy U too low. A formation energy has the Fermi level at the same method's conduction edge, counts N from ½N₂ and O from ½O₂ at rest, and has Kumagai and Oba's correction for a charge's images. A level (q/q′) is the Fermi level at which those charges' lowest forms tie. Unless they say otherwise, levels are counted from the same method's conduction edge in the perfect cell, with its atoms at rest, so a positive one is in the band. The valence edge is that cell's highest filled level, and a level under it means that the holes would rather be in the band. Two charges' forms may lie at different places, and what is calculated from both then includes the energy of that move. A site that has no such form, as one that traps nothing, has no value. Two sites that lead to one form count once. The methods share their sites, so they can agree on a difference that is only the sites' scatter. At 30 sites of ten such defects in three compositions, r²SCAN's search was repeated with up to twice the starts and other random shakes. Of their 55 forms, 51 kept their energy within 0.05 eV. The other four differed by 0.3 to 0.5 eV (20 to 35% of r²SCAN's mean gap), two each way, so a search can miss a lower form. In cells four times as large, relaxed again in r²SCAN at the lower cutoff and with no new search, 55 formation energies moved by 0.13 eV, and 39 levels by 0.12 (root mean squares; both about 9% of that gap). Those of charged added O, of two holes and of two trapped electrons moved by up to 0.5. At the same structures, 16 r²SCAN levels differed in VASP by 0.04 eV, and 47 formation energies by 0.08 (root mean squares; 3 and 6% of that gap). From each method's conduction edge, 27 two-electron levels of added O, and of N, F or Cl in an O's place, lay on average 0.60 eV higher in r²SCAN than in the RPA with G₀W₀'s edge, and 0.42 higher in HSE06 (20 and 14% of G₀W₀'s gap). DD-PBE0's and HISS's differed from the RPA's by 2 and 4% of it (root mean squares). No energy or level of this defect in an amorphous film was compared with a measurement, so those and their trends with composition are unchecked. In crystals, the enthalpies of making Zn₃N₂, GaN and InN from their metals' oxides and N₂, with O₂ given off, were compared with measured ones, at 298 K and with r²SCAN's harmonic modes. HSE06's were 8% too low (0.39 eV for each N; a root mean square), which misses our bar of 0.2 eV, DD-PBE0's 8%, r²SCAN's 6% and HISS's 3%. HSE06's changes between metals were off by 22% of the measured changes, within our bar of 50%. In crystalline ZnO, the (0/−1) level's depth under the conduction edge was compared with a measured optical threshold. HSE06's was 45% too shallow (0.95 eV), which misses our bar of 0.3 eV, r²SCAN's 72%, DD-PBE0's 30% and HISS's 27%, though a threshold can overstate a level's depth. There HSE06 puts most of the neutral form's hole on N, as is observed. The level's change between oxides is unchecked. HSE06's gap of amorphous InGaZnO₄ is 21% under measured ones, and DD-PBE0's and HISS's are 8 to 9% over."], "members": [{"member": "In:Ga:Zn = 0:1:1, cooled at 10 K/ps", "note": "Over 16 of 16 sites, with a standard error of about 0.05.", "r²SCAN": 4.48, "HSE06": 4.62, "DD-PBE0": 4.64, "HISS": 4.71, "HSE06, relaxed": 4.61}, {"member": "In:Ga:Zn = 1:1:1, cooled at 10 K/ps", "note": "Over 32 of 32 sites, with a standard error of about 0.04.", "r²SCAN": 4.62, "HSE06": 4.71, "DD-PBE0": 4.72, "HISS": 4.79, "HSE06, relaxed": 4.71}, {"member": "In:Ga:Zn = 2:1:1, cooled at 10 K/ps", "note": "Over 16 of 16 sites, with a standard error of about 0.06.", "r²SCAN": 4.67, "HSE06": 4.78, "DD-PBE0": 4.8, "HISS": 4.91, "HSE06, relaxed": 4.77}, {"member": "In:Ga:Zn = 3:1:1, cooled at 10 K/ps", "note": "Over 15 of 16 sites, with a standard error of about 0.07.", "r²SCAN": 4.59, "HSE06": 4.65, "DD-PBE0": 4.66, "HISS": 4.73, "HSE06, relaxed": 4.64}, {"member": "In:Ga:Zn = 4:1:1, cooled at 10 K/ps", "note": "Over 13 of 14 sites, with a standard error of about 0.06.", "r²SCAN": 4.71, "HSE06": 4.77, "DD-PBE0": 4.78, "HISS": 4.87, "HSE06, relaxed": 4.77}, {"member": "In:Ga:Zn = 10:1:1, cooled at 30 K/ps", "note": "Over 14 of 14 sites, with a standard error of about 0.06.", "r²SCAN": 4.59, "HSE06": 4.65, "DD-PBE0": 4.65, "HISS": 4.74}], "agreement": {"margin": 0.1, "all methods": {"on_each_member's_sign": {"agree": 6, "disagree": 0}, "on_each_pair's_order": {"agree": 4, "disagree": 0, "too_close_to_tell": 11}}, "HSE06 against r²SCAN": {"on_each_member's_sign": {"agree": 6, "disagree": 0}, "on_each_pair's_order": {"agree": 4, "disagree": 0, "too_close_to_tell": 11}, "mean_difference": 0.0867, "mean_absolute_difference_as_percent_of_the_mean_size": 1.9, "mean_absolute_difference_in_changes_between_members_as_percent_of_their_mean_size": null}, "DD-PBE0 against r²SCAN": {"on_each_member's_sign": {"agree": 6, "disagree": 0}, "on_each_pair's_order": {"agree": 4, "disagree": 0, "too_close_to_tell": 11}, "mean_difference": 0.0983, "mean_absolute_difference_as_percent_of_the_mean_size": 2.1, "mean_absolute_difference_in_changes_between_members_as_percent_of_their_mean_size": null}, "HISS against r²SCAN": {"on_each_member's_sign": {"agree": 6, "disagree": 0}, "on_each_pair's_order": {"agree": 4, "disagree": 0, "too_close_to_tell": 11}, "mean_difference": 0.182, "mean_absolute_difference_as_percent_of_the_mean_size": 3.9, "mean_absolute_difference_in_changes_between_members_as_percent_of_their_mean_size": null}, "HSE06, relaxed against r²SCAN": {"on_each_member's_sign": {"agree": 5, "disagree": 0}, "on_each_pair's_order": {"agree": 3, "disagree": 0, "too_close_to_tell": 7}, "mean_difference": 0.086, "mean_absolute_difference_as_percent_of_the_mean_size": 1.9, "mean_absolute_difference_in_changes_between_members_as_percent_of_their_mean_size": 37.0}}}, {"quantity": "the mean over sites of the formation energy at charge −1, in eV", "methods_and_checks": ["Plane-wave PAW DFT in our DFT code, in periodic amorphous cells of about 72 metal atoms that a learned potential quenched and r²SCAN relaxed. r²SCAN found the structures, and the hybrids are single points there. DD-PBE0 has 1/ε∞ of exact exchange, and HISS is a double range-separated hybrid. Each site is an O that was chosen at random, apart from its cell's others. \"HSE06, relaxed\" is no single point, but has each structure converged again in HSE06. At each charge DFT relaxed starting structures about the site. Where a first round of those gave a form of the wanted sort, with an even number of electrons, a learned potential proposed more. The lowest form of that sort was taken, which needn't be the lowest in the cell. Where hops were searched, it then settled, step by step, into any lower minimum that it reaches with its charge kept, either over less than 0.2 eV or, if that minimum is no hop away, by a way no higher than its lowest hop. The film wasn't annealed about it. At −1 it's the ion N³⁻ at the chosen O's site, or within 2.5 Å of it. At 0 that N has one hole, and at +1 it's bonded to a neighbouring O, wherever the two then lie. A lone N with two holes, or one that is bonded to several O, wasn't searched. A single hole counts as trapped if two atoms have at least 0.45 of its spin in r²SCAN, by Hirshfeld's moments. r²SCAN tends to spread a hole, and to distort the film too little about it. It may find none where a hybrid would, and the hybrids' single points may bind one too weakly. That, or a missed form, would make the correlation energy U too low. A formation energy has the Fermi level at the same method's conduction edge, counts N from ½N₂ and O from ½O₂ at rest, and has Kumagai and Oba's correction for a charge's images. A level (q/q′) is the Fermi level at which those charges' lowest forms tie. Unless they say otherwise, levels are counted from the same method's conduction edge in the perfect cell, with its atoms at rest, so a positive one is in the band. The valence edge is that cell's highest filled level, and a level under it means that the holes would rather be in the band. Two charges' forms may lie at different places, and what is calculated from both then includes the energy of that move. A site that has no such form, as one that traps nothing, has no value. Two sites that lead to one form count once. The methods share their sites, so they can agree on a difference that is only the sites' scatter. At 30 sites of ten such defects in three compositions, r²SCAN's search was repeated with up to twice the starts and other random shakes. Of their 55 forms, 51 kept their energy within 0.05 eV. The other four differed by 0.3 to 0.5 eV (20 to 35% of r²SCAN's mean gap), two each way, so a search can miss a lower form. In cells four times as large, relaxed again in r²SCAN at the lower cutoff and with no new search, 55 formation energies moved by 0.13 eV, and 39 levels by 0.12 (root mean squares; both about 9% of that gap). Those of charged added O, of two holes and of two trapped electrons moved by up to 0.5. At the same structures, 16 r²SCAN levels differed in VASP by 0.04 eV, and 47 formation energies by 0.08 (root mean squares; 3 and 6% of that gap). From each method's conduction edge, 27 two-electron levels of added O, and of N, F or Cl in an O's place, lay on average 0.60 eV higher in r²SCAN than in the RPA with G₀W₀'s edge, and 0.42 higher in HSE06 (20 and 14% of G₀W₀'s gap). DD-PBE0's and HISS's differed from the RPA's by 2 and 4% of it (root mean squares). No energy or level of this defect in an amorphous film was compared with a measurement, so those and their trends with composition are unchecked. In crystals, the enthalpies of making Zn₃N₂, GaN and InN from their metals' oxides and N₂, with O₂ given off, were compared with measured ones, at 298 K and with r²SCAN's harmonic modes. HSE06's were 8% too low (0.39 eV for each N; a root mean square), which misses our bar of 0.2 eV, DD-PBE0's 8%, r²SCAN's 6% and HISS's 3%. HSE06's changes between metals were off by 22% of the measured changes, within our bar of 50%. In crystalline ZnO, the (0/−1) level's depth under the conduction edge was compared with a measured optical threshold. HSE06's was 45% too shallow (0.95 eV), which misses our bar of 0.3 eV, r²SCAN's 72%, DD-PBE0's 30% and HISS's 27%, though a threshold can overstate a level's depth. There HSE06 puts most of the neutral form's hole on N, as is observed. The level's change between oxides is unchecked. HSE06's gap of amorphous InGaZnO₄ is 21% under measured ones, and DD-PBE0's and HISS's are 8 to 9% over."], "members": [{"member": "In:Ga:Zn = 0:1:1, cooled at 10 K/ps", "note": "Over 16 of 16 sites, with a standard error of about 0.07.", "r²SCAN": 3.64, "HSE06": 3.38, "DD-PBE0": 2.9, "HISS": 3.19, "HSE06, relaxed": 3.36}, {"member": "In:Ga:Zn = 1:1:1, cooled at 10 K/ps", "note": "Over 32 of 32 sites, with a standard error of about 0.04.", "r²SCAN": 4.11, "HSE06": 3.87, "DD-PBE0": 3.49, "HISS": 3.67, "HSE06, relaxed": 3.83}, {"member": "In:Ga:Zn = 2:1:1, cooled at 10 K/ps", "note": "Over 16 of 16 sites, with a standard error of about 0.07.", "r²SCAN": 4.17, "HSE06": 3.96, "DD-PBE0": 3.62, "HISS": 3.79, "HSE06, relaxed": 3.92}, {"member": "In:Ga:Zn = 3:1:1, cooled at 10 K/ps", "note": "Over 16 of 16 sites, with a standard error of about 0.06.", "r²SCAN": 4.39, "HSE06": 4.16, "DD-PBE0": 3.84, "HISS": 3.97, "HSE06, relaxed": 4.11}, {"member": "In:Ga:Zn = 4:1:1, cooled at 10 K/ps", "note": "Over 13 of 14 sites, with a standard error of about 0.07.", "r²SCAN": 4.56, "HSE06": 4.37, "DD-PBE0": 4.06, "HISS": 4.24, "HSE06, relaxed": 4.32}, {"member": "In:Ga:Zn = 10:1:1, cooled at 30 K/ps", "note": "Over 13 of 14 sites, with a standard error of about 0.09.", "r²SCAN": 4.5, "HSE06": 4.3, "DD-PBE0": 4.01, "HISS": 4.11, "HSE06, relaxed": 4.26}], "agreement": {"margin": 0.12, "all methods": {"on_each_member's_sign": {"agree": 6, "disagree": 0}, "on_each_pair's_order": {"agree": 12, "disagree": 0, "too_close_to_tell": 3}}, "HSE06 against r²SCAN": {"on_each_member's_sign": {"agree": 6, "disagree": 0}, "on_each_pair's_order": {"agree": 12, "disagree": 0, "too_close_to_tell": 3}, "mean_difference": -0.222, "mean_absolute_difference_as_percent_of_the_mean_size": 5.2, "mean_absolute_difference_in_changes_between_members_as_percent_of_their_mean_size": 8.2}, "DD-PBE0 against r²SCAN": {"on_each_member's_sign": {"agree": 6, "disagree": 0}, "on_each_pair's_order": {"agree": 12, "disagree": 0, "too_close_to_tell": 3}, "mean_difference": -0.575, "mean_absolute_difference_as_percent_of_the_mean_size": 13.6, "mean_absolute_difference_in_changes_between_members_as_percent_of_their_mean_size": 26.9}, "HISS against r²SCAN": {"on_each_member's_sign": {"agree": 6, "disagree": 0}, "on_each_pair's_order": {"agree": 12, "disagree": 0, "too_close_to_tell": 3}, "mean_difference": -0.4, "mean_absolute_difference_as_percent_of_the_mean_size": 9.5, "mean_absolute_difference_in_changes_between_members_as_percent_of_their_mean_size": 14.4}, "HSE06, relaxed against r²SCAN": {"on_each_member's_sign": {"agree": 6, "disagree": 0}, "on_each_pair's_order": {"agree": 12, "disagree": 0, "too_close_to_tell": 3}, "mean_difference": -0.262, "mean_absolute_difference_as_percent_of_the_mean_size": 6.2, "mean_absolute_difference_in_changes_between_members_as_percent_of_their_mean_size": 5.8}}}, {"quantity": "the mean over sites of the energy of filling the same site's vacancy from ½N₂, from charge 0 to −1, with electrons at the conduction edge, in eV", "methods_and_checks": ["Plane-wave PAW DFT in our DFT code, in periodic amorphous cells of about 72 metal atoms that a learned potential quenched and r²SCAN relaxed. r²SCAN found the structures, and the hybrids are single points there. DD-PBE0 has 1/ε∞ of exact exchange, and HISS is a double range-separated hybrid. Each site is an O that was chosen at random, apart from its cell's others. \"HSE06, relaxed\" is no single point, but has each structure converged again in HSE06. At each charge DFT relaxed starting structures about the site. Where a first round of those gave a form of the wanted sort, with an even number of electrons, a learned potential proposed more. The lowest form of that sort was taken, which needn't be the lowest in the cell. Where hops were searched, it then settled, step by step, into any lower minimum that it reaches with its charge kept, either over less than 0.2 eV or, if that minimum is no hop away, by a way no higher than its lowest hop. The film wasn't annealed about it. At −1 it's the ion N³⁻ at the chosen O's site, or within 2.5 Å of it. At 0 that N has one hole, and at +1 it's bonded to a neighbouring O, wherever the two then lie. A lone N with two holes, or one that is bonded to several O, wasn't searched. A single hole counts as trapped if two atoms have at least 0.45 of its spin in r²SCAN, by Hirshfeld's moments. r²SCAN tends to spread a hole, and to distort the film too little about it. It may find none where a hybrid would, and the hybrids' single points may bind one too weakly. That, or a missed form, would make the correlation energy U too low. A formation energy has the Fermi level at the same method's conduction edge, counts N from ½N₂ and O from ½O₂ at rest, and has Kumagai and Oba's correction for a charge's images. A level (q/q′) is the Fermi level at which those charges' lowest forms tie. Unless they say otherwise, levels are counted from the same method's conduction edge in the perfect cell, with its atoms at rest, so a positive one is in the band. The valence edge is that cell's highest filled level, and a level under it means that the holes would rather be in the band. Two charges' forms may lie at different places, and what is calculated from both then includes the energy of that move. A site that has no such form, as one that traps nothing, has no value. Two sites that lead to one form count once. The methods share their sites, so they can agree on a difference that is only the sites' scatter. At 30 sites of ten such defects in three compositions, r²SCAN's search was repeated with up to twice the starts and other random shakes. Of their 55 forms, 51 kept their energy within 0.05 eV. The other four differed by 0.3 to 0.5 eV (20 to 35% of r²SCAN's mean gap), two each way, so a search can miss a lower form. In cells four times as large, relaxed again in r²SCAN at the lower cutoff and with no new search, 55 formation energies moved by 0.13 eV, and 39 levels by 0.12 (root mean squares; both about 9% of that gap). Those of charged added O, of two holes and of two trapped electrons moved by up to 0.5. At the same structures, 16 r²SCAN levels differed in VASP by 0.04 eV, and 47 formation energies by 0.08 (root mean squares; 3 and 6% of that gap). From each method's conduction edge, 27 two-electron levels of added O, and of N, F or Cl in an O's place, lay on average 0.60 eV higher in r²SCAN than in the RPA with G₀W₀'s edge, and 0.42 higher in HSE06 (20 and 14% of G₀W₀'s gap). DD-PBE0's and HISS's differed from the RPA's by 2 and 4% of it (root mean squares). No energy or level of this defect in an amorphous film was compared with a measurement, so those and their trends with composition are unchecked. In crystals, the enthalpies of making Zn₃N₂, GaN and InN from their metals' oxides and N₂, with O₂ given off, were compared with measured ones, at 298 K and with r²SCAN's harmonic modes. HSE06's were 8% too low (0.39 eV for each N; a root mean square), which misses our bar of 0.2 eV, DD-PBE0's 8%, r²SCAN's 6% and HISS's 3%. HSE06's changes between metals were off by 22% of the measured changes, within our bar of 50%. In crystalline ZnO, the (0/−1) level's depth under the conduction edge was compared with a measured optical threshold. HSE06's was 45% too shallow (0.95 eV), which misses our bar of 0.3 eV, r²SCAN's 72%, DD-PBE0's 30% and HISS's 27%, though a threshold can overstate a level's depth. There HSE06 puts most of the neutral form's hole on N, as is observed. The level's change between oxides is unchecked. HSE06's gap of amorphous InGaZnO₄ is 21% under measured ones, and DD-PBE0's and HISS's are 8 to 9% over."], "members": [{"member": "In:Ga:Zn = 0:1:1, cooled at 10 K/ps", "note": "Over 16 of 16 sites, with a standard error of about 0.14.", "r²SCAN": -0.3, "HSE06": -0.42, "DD-PBE0": -1.01, "HISS": -1.03, "HSE06, relaxed": -0.43}, {"member": "In:Ga:Zn = 1:1:1, cooled at 10 K/ps", "note": "Over 30 of 32 sites, with a standard error of about 0.08.", "r²SCAN": 0.33, "HSE06": 0.27, "DD-PBE0": -0.17, "HISS": -0.36, "HSE06, relaxed": 0.24}, {"member": "In:Ga:Zn = 2:1:1, cooled at 10 K/ps", "note": "Over 15 of 16 sites, with a standard error of about 0.14.", "r²SCAN": 0.5, "HSE06": 0.48, "DD-PBE0": 0.08, "HISS": -0.16, "HSE06, relaxed": 0.43}, {"member": "In:Ga:Zn = 3:1:1, cooled at 10 K/ps", "note": "Over 12 of 16 sites, with a standard error of about 0.18. Those that have it needn't be typical.", "r²SCAN": 0.82, "HSE06": 0.82, "DD-PBE0": 0.45, "HISS": 0.18, "HSE06, relaxed": 0.79}, {"member": "In:Ga:Zn = 4:1:1, cooled at 10 K/ps", "note": "Over 7 of 14 sites, with a standard error of about 0.17. Those that have it needn't be typical.", "r²SCAN": 1.08, "HSE06": 1.06, "DD-PBE0": 0.71, "HISS": 0.43, "HSE06, relaxed": 1.04}, {"member": "In:Ga:Zn = 10:1:1, cooled at 30 K/ps", "note": "Over 9 of 14 sites, with a standard error of about 0.17. Those that have it needn't be typical.", "r²SCAN": 0.99, "HSE06": 1.0, "DD-PBE0": 0.69, "HISS": 0.36, "HSE06, relaxed": 0.96}], "agreement": {"margin": 0.26, "all methods": {"on_each_member's_sign": {"agree": 3, "disagree": 1, "too_close_to_tell": 2}, "on_each_pair's_order": {"agree": 11, "disagree": 0, "too_close_to_tell": 4}}, "HSE06 against r²SCAN": {"on_each_member's_sign": {"agree": 6, "disagree": 0}, "on_each_pair's_order": {"agree": 11, "disagree": 0, "too_close_to_tell": 4}, "mean_difference": -0.035, "mean_absolute_difference_as_percent_of_the_mean_size": 5.7, "mean_absolute_difference_in_changes_between_members_as_percent_of_their_mean_size": 9.0}, "DD-PBE0 against r²SCAN": {"on_each_member's_sign": {"agree": 4, "disagree": 0, "too_close_to_tell": 2}, "on_each_pair's_order": {"agree": 11, "disagree": 0, "too_close_to_tell": 4}, "mean_difference": -0.445, "mean_absolute_difference_as_percent_of_the_mean_size": 66.4, "mean_absolute_difference_in_changes_between_members_as_percent_of_their_mean_size": 27.1}, "HISS against r²SCAN": {"on_each_member's_sign": {"agree": 3, "disagree": 1, "too_close_to_tell": 2}, "on_each_pair's_order": {"agree": 11, "disagree": 0, "too_close_to_tell": 4}, "mean_difference": -0.667, "mean_absolute_difference_as_percent_of_the_mean_size": 99.5, "mean_absolute_difference_in_changes_between_members_as_percent_of_their_mean_size": 7.2}, "HSE06, relaxed against r²SCAN": {"on_each_member's_sign": {"agree": 5, "disagree": 0, "too_close_to_tell": 1}, "on_each_pair's_order": {"agree": 11, "disagree": 0, "too_close_to_tell": 4}, "mean_difference": -0.065, "mean_absolute_difference_as_percent_of_the_mean_size": 9.7, "mean_absolute_difference_in_changes_between_members_as_percent_of_their_mean_size": 7.7}}}, {"quantity": "the mean over sites of the energy of filling the same site's vacancy from ½N₂, from charge +2 to −1, with electrons at the conduction edge, in eV", "methods_and_checks": ["Plane-wave PAW DFT in our DFT code, in periodic amorphous cells of about 72 metal atoms that a learned potential quenched and r²SCAN relaxed. r²SCAN found the structures, and the hybrids are single points there. DD-PBE0 has 1/ε∞ of exact exchange, and HISS is a double range-separated hybrid. Each site is an O that was chosen at random, apart from its cell's others. \"HSE06, relaxed\" is no single point, but has each structure converged again in HSE06. At each charge DFT relaxed starting structures about the site. Where a first round of those gave a form of the wanted sort, with an even number of electrons, a learned potential proposed more. The lowest form of that sort was taken, which needn't be the lowest in the cell. Where hops were searched, it then settled, step by step, into any lower minimum that it reaches with its charge kept, either over less than 0.2 eV or, if that minimum is no hop away, by a way no higher than its lowest hop. The film wasn't annealed about it. At −1 it's the ion N³⁻ at the chosen O's site, or within 2.5 Å of it. At 0 that N has one hole, and at +1 it's bonded to a neighbouring O, wherever the two then lie. A lone N with two holes, or one that is bonded to several O, wasn't searched. A single hole counts as trapped if two atoms have at least 0.45 of its spin in r²SCAN, by Hirshfeld's moments. r²SCAN tends to spread a hole, and to distort the film too little about it. It may find none where a hybrid would, and the hybrids' single points may bind one too weakly. That, or a missed form, would make the correlation energy U too low. A formation energy has the Fermi level at the same method's conduction edge, counts N from ½N₂ and O from ½O₂ at rest, and has Kumagai and Oba's correction for a charge's images. A level (q/q′) is the Fermi level at which those charges' lowest forms tie. Unless they say otherwise, levels are counted from the same method's conduction edge in the perfect cell, with its atoms at rest, so a positive one is in the band. The valence edge is that cell's highest filled level, and a level under it means that the holes would rather be in the band. Two charges' forms may lie at different places, and what is calculated from both then includes the energy of that move. A site that has no such form, as one that traps nothing, has no value. Two sites that lead to one form count once. The methods share their sites, so they can agree on a difference that is only the sites' scatter. At 30 sites of ten such defects in three compositions, r²SCAN's search was repeated with up to twice the starts and other random shakes. Of their 55 forms, 51 kept their energy within 0.05 eV. The other four differed by 0.3 to 0.5 eV (20 to 35% of r²SCAN's mean gap), two each way, so a search can miss a lower form. In cells four times as large, relaxed again in r²SCAN at the lower cutoff and with no new search, 55 formation energies moved by 0.13 eV, and 39 levels by 0.12 (root mean squares; both about 9% of that gap). Those of charged added O, of two holes and of two trapped electrons moved by up to 0.5. At the same structures, 16 r²SCAN levels differed in VASP by 0.04 eV, and 47 formation energies by 0.08 (root mean squares; 3 and 6% of that gap). From each method's conduction edge, 27 two-electron levels of added O, and of N, F or Cl in an O's place, lay on average 0.60 eV higher in r²SCAN than in the RPA with G₀W₀'s edge, and 0.42 higher in HSE06 (20 and 14% of G₀W₀'s gap). DD-PBE0's and HISS's differed from the RPA's by 2 and 4% of it (root mean squares). No energy or level of this defect in an amorphous film was compared with a measurement, so those and their trends with composition are unchecked. In crystals, the enthalpies of making Zn₃N₂, GaN and InN from their metals' oxides and N₂, with O₂ given off, were compared with measured ones, at 298 K and with r²SCAN's harmonic modes. HSE06's were 8% too low (0.39 eV for each N; a root mean square), which misses our bar of 0.2 eV, DD-PBE0's 8%, r²SCAN's 6% and HISS's 3%. HSE06's changes between metals were off by 22% of the measured changes, within our bar of 50%. In crystalline ZnO, the (0/−1) level's depth under the conduction edge was compared with a measured optical threshold. HSE06's was 45% too shallow (0.95 eV), which misses our bar of 0.3 eV, r²SCAN's 72%, DD-PBE0's 30% and HISS's 27%, though a threshold can overstate a level's depth. There HSE06 puts most of the neutral form's hole on N, as is observed. The level's change between oxides is unchecked. HSE06's gap of amorphous InGaZnO₄ is 21% under measured ones, and DD-PBE0's and HISS's are 8 to 9% over."], "members": [{"member": "In:Ga:Zn = 0:1:1, cooled at 10 K/ps", "note": "Over 16 of 16 sites, with a standard error of about 0.24.", "r²SCAN": -0.98, "HSE06": -1.64, "DD-PBE0": -3.25, "HISS": -2.89, "HSE06, relaxed": -1.69}, {"member": "In:Ga:Zn = 1:1:1, cooled at 10 K/ps", "note": "Over 29 of 32 sites, with a standard error of about 0.12.", "r²SCAN": 0.64, "HSE06": 0.17, "DD-PBE0": -1.06, "HISS": -1.1, "HSE06, relaxed": 0.07}, {"member": "In:Ga:Zn = 2:1:1, cooled at 10 K/ps", "note": "Over 15 of 16 sites, with a standard error of about 0.17.", "r²SCAN": 0.82, "HSE06": 0.39, "DD-PBE0": -0.73, "HISS": -0.91, "HSE06, relaxed": 0.28}, {"member": "In:Ga:Zn = 3:1:1, cooled at 10 K/ps", "note": "Over 11 of 16 sites, with a standard error of about 0.31. Those that have it needn't be typical.", "r²SCAN": 1.65, "HSE06": 1.32, "DD-PBE0": 0.3, "HISS": 0.11, "HSE06, relaxed": 1.21}, {"member": "In:Ga:Zn = 4:1:1, cooled at 10 K/ps", "note": "Over 10 of 14 sites, with a standard error of about 0.20. Those that have it needn't be typical.", "r²SCAN": 2.16, "HSE06": 1.79, "DD-PBE0": 0.79, "HISS": 0.57, "HSE06, relaxed": 1.65}, {"member": "In:Ga:Zn = 10:1:1, cooled at 30 K/ps", "note": "Over 11 of 14 sites, with a standard error of about 0.21. Those that have it needn't be typical.", "r²SCAN": 1.59, "HSE06": 1.31, "DD-PBE0": 0.4, "HISS": 0.06}], "agreement": {"margin": 0.44, "all methods": {"on_each_member's_sign": {"agree": 2, "disagree": 2, "too_close_to_tell": 2}, "on_each_pair's_order": {"agree": 11, "disagree": 0, "too_close_to_tell": 4}}, "HSE06 against r²SCAN": {"on_each_member's_sign": {"agree": 4, "disagree": 0, "too_close_to_tell": 2}, "on_each_pair's_order": {"agree": 13, "disagree": 0, "too_close_to_tell": 2}, "mean_difference": -0.423, "mean_absolute_difference_as_percent_of_the_mean_size": 32.4, "mean_absolute_difference_in_changes_between_members_as_percent_of_their_mean_size": 12.2}, "DD-PBE0 against r²SCAN": {"on_each_member's_sign": {"agree": 2, "disagree": 2, "too_close_to_tell": 2}, "on_each_pair's_order": {"agree": 12, "disagree": 0, "too_close_to_tell": 3}, "mean_difference": -1.57, "mean_absolute_difference_as_percent_of_the_mean_size": 120.3, "mean_absolute_difference_in_changes_between_members_as_percent_of_their_mean_size": 34.0}, "HISS against r²SCAN": {"on_each_member's_sign": {"agree": 2, "disagree": 2, "too_close_to_tell": 2}, "on_each_pair's_order": {"agree": 13, "disagree": 0, "too_close_to_tell": 2}, "mean_difference": -1.67, "mean_absolute_difference_as_percent_of_the_mean_size": 128.1, "mean_absolute_difference_in_changes_between_members_as_percent_of_their_mean_size": 13.5}, "HSE06, relaxed against r²SCAN": {"on_each_member's_sign": {"agree": 3, "disagree": 0, "too_close_to_tell": 2}, "on_each_pair's_order": {"agree": 8, "disagree": 0, "too_close_to_tell": 2}, "mean_difference": -0.554, "mean_absolute_difference_as_percent_of_the_mean_size": 44.3, "mean_absolute_difference_in_changes_between_members_as_percent_of_their_mean_size": 8.2}}}]}